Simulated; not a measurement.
{"formula": "C14H18N4O4", "space_group": "P2_1/c", "property": "orbital make-up of the electronic states", "method": {"name": "r²SCAN+rVV10, with Löwdin's projections of the states", "program": "our DFT code", "known_error": "In our tests on 61 crystals, our DFT code and VASP agreed within 0.05 eV on a centre and 1 point on a share nine times in ten, but another choice of orbitals often changes a share by 10 to 60% of itself, and typically moves a centre by 0.1 eV, or by 0.3 for an early metal's d and 0.7 for a metal's p."}, "notes": ["Our DFT code projects the states on free atoms' orbitals, made orthogonal by Löwdin's method, and our own script averages over energy, so counts and shares are approximate.", "A shell's centre is the mean energy of the middle 80% of its filled states, over all its element's atoms, and its marks are the means around their 10% and 90% points. Its count includes its share of the bonds, so a formally empty shell has one too.", "What a shell has below the lowest energy that is counted, as in the 2s bands of N, O and F, is left out, so its count can be short.", "Energies are from the valence-band top, and states are counted down to −12 eV. A shell may have gaps between its marks, so its centre is a mean and needn't be a level. Weight in a distant band can pull a mark far out, and the centre too.", "The shares of the highest filled and the lowest empty state are means over any states that are degenerate with them. Those within 0.3 eV can differ, since a flatter band nearby can outweigh that state.", "The rest of the states lies in shells that aren't named, such as most elements' outer s, or in no orbital, as between the atoms.", "The remaining notes are on the crystal's structure and ground state.", "In a crystal of molecules, the gap in r²SCAN+rVV10 was typically 35 to 45% narrower than by G₀W₀ in our tests."], "structure": {"cell": {"a": 6.249, "b": 16.688, "c": 6.55, "beta": 101.67}, "sites": [["C", "4e", 0.0234, 0.1377, 0.2372], ["C", "4e", 0.0986, 0.2221, 0.7359], ["C", "4e", 0.125, 0.7083, 0.8198], ["C", "4e", 0.1743, 0.1997, 0.265], ["C", "4e", 0.2213, 0.6254, 0.8506], ["C", "4e", 0.2626, 0.725, 0.3459], ["C", "4e", 0.3907, 0.0205, 0.9648], ["H", "4e", 0.0769, 0.0758, 0.2626], ["H", "4e", 0.1646, 0.0377, 0.6915], ["H", "4e", 0.2125, 0.1724, 0.7553], ["H", "4e", 0.2661, 0.507, 0.5374], ["H", "4e", 0.3134, 0.5463, 0.1966], ["H", "4e", 0.3464, 0.1861, 0.3162], ["H", "4e", 0.4043, 0.084, 1.005], ["H", "4e", 0.4377, 0.7344, 0.3909], ["H", "4e", 0.4294, 0.0453, 0.6619], ["O", "4e", 0.0952, 0.5659, 0.8207], ["O", "4e", 0.4263, 0.6209, 0.9067], ["N", "4e", 0.1928, 0.6496, 0.3178], ["N", "4e", 0.3214, 0.0134, 0.7362]], "relaxed_in": "r²SCAN+rVV10", "starting_structure": "a measured one from the Crystallography Open Database"}, "values": {"filled_shells": {"C 2p": {"electrons_per_atom": 2.7, "centre_eV": -4.72, "lower_mark_eV": -9.3, "upper_mark_eV": -0.8}, "H 1s": {"electrons_per_atom": 0.6, "centre_eV": -5.84, "lower_mark_eV": -9.8, "upper_mark_eV": -2.9}, "O 2p": {"electrons_per_atom": 4.8, "centre_eV": -2.24, "lower_mark_eV": -6.4, "upper_mark_eV": -0.1}, "N 2p": {"electrons_per_atom": 3.8, "centre_eV": -5.23, "lower_mark_eV": -9.3, "upper_mark_eV": -0.6}}, "shares_within_0.3_eV_of_the_valence_band_top_percent": {"O 2p": 65, "N 2p": 16, "C 2p": 13, "H 1s": 2, "the rest": 5}, "shares_within_0.3_eV_of_the_conduction_band_bottom_percent": {"C 2p": 76, "O 2p": 11, "N 2p": 7, "H 1s": 1, "the rest": 5}, "shares_of_the_highest_filled_state_percent": {"O 2p": 62, "N 2p": 20, "C 2p": 11, "H 1s": 2, "the rest": 5}, "shares_of_the_lowest_empty_state_percent": {"C 2p": 73, "O 2p": 12, "N 2p": 9, "H 1s": 1, "the rest": 5}}, "ground_state": {"method": "r²SCAN+rVV10", "program": "our DFT code", "energy_above_hull_meV_per_atom": 159, "magnetic_order": "none"}, "notes_on_the_results": {"notes": ["The remaining notes are on the crystal's structure and ground state.", "Its volume ends 5% smaller than in the measured structure from which it began. The calculation leaves out thermal and zero-point expansion."]}, "run_times": {"this_property": ["Our DFT code, r²SCAN+rVV10 single point with density of states (80 atoms, 48 k-points, 324-point k-mesh for the density of states): 2.1 min on 16 vCPUs (AMD EPYC)."]}}